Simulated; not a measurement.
{"formula": "Sr2(NO3)(OH)3", "space_group": "P-62m", "property": "large polarons", "method": {"name": "r²SCAN, by Fröhlich's model and Feynman's solution of it, from the band masses, the Born charges and the vibrations at Γ", "program": "dft", "known_error": "In our tests on six simple semiconductors and halides, the electrons' coupling lay within 20% of the value that follows from measurements in five (listed by Devreese, arXiv:cond-mat/0004497) and was half of it in CuCl (whose measured phonon we took from memory), and holes, edges of d or f bands and compounds of Pb, Bi or Po weren't tested."}, "notes": ["Masses are in electron masses, at the polar phonons' energy from each band edge, and α is the Fröhlich coupling. The model leaves out short-range forces, which can trap a carrier whatever its α.", "The remaining notes are on the crystal's structure and ground state.", "The gap in r²SCAN is typically 20 to 30% too narrow, by our tests."], "caution": "Some of these results are doubtful; see the notes after them.", "values": {"electron_frohlich_coupling": 7.28, "electron_polaron_binding_meV": null, "electron_polaron_mass_m_e": null, "hole_frohlich_coupling": null, "hole_polaron_binding_meV": null, "hole_polaron_mass_m_e": null, "mean_longitudinal_polar_phonon_meV": 45}, "structure": {"cell": {"a": 6.596, "c": 3.555}, "sites": [["Sr", "2c", "1/3", "2/3", 0], ["N", "1a", 0, 0, 0], ["H", "3g", 0.3082, 0, 0.5], ["O", "3f", 0.8102, 0, 0], ["O", "3g", 0.4543, 0, 0.5]], "relaxed_in": "r²SCAN", "starting_structure": "a measured one from the Crystallography Open Database"}, "ground_state": {"method": "r²SCAN", "program": "dft", "energy_above_hull_meV_per_atom": 0, "magnetic_order": "none"}, "notes_on_the_results": {"notes": ["ε∞ is 2.70 and ε₀ is 8.11, and 1/ε∞ − 1/ε₀, as a mean over directions, is 0.247. The longitudinal polar modes that screen most lie between 18 and 83 meV. One mean stands for them only roughly.", "Electrons, at A: the conductivity mass is 2.6, and α uses ⟨√m⟩² = 2.6. Summed over the polar modes, α is 7.28, and with a mean phonon of 45 meV the length √(ħ/2mω) is 5.7 Å. The polaron is bound by 384 meV, and its mass is 48. The polaron's binding and mass count as no value, since so strongly coupled a carrier may well trap itself and hop, which a large polaron's model doesn't describe.", "Holes, at K: the conductivity mass is 4.7, and α uses ⟨√m⟩² = 7.5. Summed over the polar modes, α is 12.13, and with a mean phonon of 44 meV the length √(ħ/2mω) is 3.4 Å. The polaron is bound by 820 meV, and its mass is 11000. With the band's anisotropy, the coupling is taken to add to the polaron's mass as α = 19.02 would in a round band. By direction and band, the masses run from about 1.8 to 23 or more, so one mass stands for them only roughly. The polaron's binding and mass are unsure, since so strongly coupled a carrier may well trap itself and hop, which a large polaron's model doesn't describe. None of these numbers for the holes counts as a value, since in r²SCAN another valley at Γ, or a flat stretch of the band, lies within 0.05 eV of their edge, and the model leaves that out."]}, "run_times": {"this_property": ["r²SCAN DFPT Γ-point phonons, permittivity and Born charges with their ground state (12 atoms, 112 k-points, further k-points of its own for the field's response): 17 s on 16 vCPUs (AMD EPYC).", "r²SCAN single point with band energies, 4 runs (12 atoms, 112 k-points): from 6 s (bands at 3 k-points) to 11 s (bands at 56 k-points) on 4 vCPUs (AMD EPYC), summing to 33 s.", "Together these used 6.7 vCPU-minutes."]}}